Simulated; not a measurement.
{"formula": "Nd(OH)3", "space_group": "P6_3/m", "property": "orbital make-up of the electronic states", "method": {"name": "r²SCAN, with Löwdin's projections of the states", "program": "our DFT code", "known_error": "In our tests on 61 crystals, our DFT code and VASP agreed within 0.05 eV on a centre and 1 point on a share nine times in ten, but another choice of orbitals often changes a share by 10 to 60% of itself, and typically moves a centre by 0.1 eV, or by 0.3 for an early metal's d and 0.7 for a metal's p."}, "notes": ["Our DFT code projects the states on free atoms' orbitals, made orthogonal by Löwdin's method, and our own script averages over energy, so counts and shares are approximate.", "A shell's centre is the mean energy of the middle 80% of its filled states, over all its element's atoms, and its marks are the means around their 10% and 90% points. Its count includes its share of the bonds, so a formally empty shell has one too.", "What a shell has below the lowest energy that is counted, as in the 2s bands of N, O and F, is left out, so its count can be short.", "Energies are from the valence-band top, and states are counted down to −12 eV. A shell may have gaps between its marks, so its centre is a mean and needn't be a level. Weight in a distant band can pull a mark far out, and the centre too.", "The shares of the highest filled and the lowest empty state are means over any states that are degenerate with them. Those within 0.3 eV can differ, since a flatter band nearby can outweigh that state.", "The d shell of Nd is wide enough to take in part of the neighbours' states, so its weight in the filled states can be too high.", "The remaining notes are on the crystal's structure and ground state.", "Nd is calculated as trivalent, with its 4f electrons held in the core, so their moment and levels are left out. Its PAW file is pslibrary's, regenerated with an added f projector that was set by agreement with VASP.", "The gap in r²SCAN is usually too narrow, but the 4f levels that are left out, above all Pr's and Tb's, can really lie inside a wide gap, and make the real one narrower still."], "caution": "Some of these results are doubtful; see the notes after them.", "values": {"filled_shells": {"Nd 5d": {"electrons_per_atom": 1.2, "centre_eV": -2.69, "lower_mark_eV": -5.6, "upper_mark_eV": -1.2}, "O 2p": {"electrons_per_atom": 4.9, "centre_eV": -2.36, "lower_mark_eV": -5.4, "upper_mark_eV": -0.7}, "H 1s": {"electrons_per_atom": 0.3, "centre_eV": -5.18, "lower_mark_eV": -5.7, "upper_mark_eV": -4.1}}, "shares_within_0.3_eV_of_the_valence_band_top_percent": {"O 2p": 97, "the rest": 2}, "shares_within_0.3_eV_of_the_conduction_band_bottom_percent": {"H 1s": 39, "O 2p": 14, "the rest": 47}, "shares_of_the_highest_filled_state_percent": {"O 2p": 98, "the rest": 2}, "shares_of_the_lowest_empty_state_percent": {"H 1s": 38, "O 2p": 11, "the rest": 51}}, "structure": {"cell": {"a": 6.446, "c": 3.727}, "sites": [["Nd", "2c", "1/3", "2/3", 0.25], ["O", "6h", 0.3926, 0.082, 0.25], ["H", "6h", 0.2752, 0.1326, 0.25]], "relaxed_in": "r²SCAN", "starting_structure": "a calculated one from the Materials Project"}, "ground_state": {"method": "r²SCAN", "program": "our DFT code", "energy_above_hull_meV_per_atom": 0, "magnetic_order_without_4f_moments": "none"}, "notes_on_the_results": {"notes": ["The rest of the states lies in shells that aren't named, such as most elements' outer s, or in no orbital, as between the atoms. At the conduction-band bottom it is so large that the named shells are a poor description. Most metals' empty p shells aren't projected on, so their neighbours' counts and shares take in part of that weight.", "The remaining notes are on the crystal's structure and ground state.", "Learned potentials relaxed some other structures of this formula and put them higher, and DFT didn't calculate them, so one may still be lower."]}, "run_times": {"this_property": ["Our DFT code, r²SCAN single point with density of states (14 atoms, 175 k-points, 1,500-point k-mesh for the density of states): 9 s on 16 vCPUs (AMD EPYC)."]}}